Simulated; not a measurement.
{"formula": "CdSe", "space_group": "P6_3mc", "property": "the optical frequencies, with the atoms that move in each", "method": {"name": "lattice dynamics at Γ, starting from the crystal as relaxed in r²SCAN+D3", "program": "our DFT code", "run_in": "r²SCAN+D3", "as_run": ["Our DFT code calculated the vibrations at Γ by perturbation theory in r²SCAN+D3, for the relaxed crystal."], "in_general": "The harmonic frequencies at the zone centre of the primitive cell are calculated in the ground state's own method and magnetic order, for a metal or an insulator. They leave out the longitudinal shift, anharmonicity and the rest of the zone, so they can't show that a crystal is stable. Against 15 or more crystals' measurements, r²SCAN's and HSE06's highest frequency was typically 2 or 3% off, more if soft. Our DFT code gives the force constants, or VASP the forces on displaced atoms, from which our own scripts take them. The scripts impose the crystal's symmetry and the acoustic sum rule, and find the modes."}, "notes": ["Our DFT code calculated the vibrations at Γ by perturbation theory in r²SCAN+D3, for the relaxed crystal."], "values": {"lowest_optical_vibration_at_Γ_in_cm⁻¹": 32, "highest_vibration_at_Γ_without_the_longitudinal_shift_in_cm⁻¹": 189}, "structure": {"cell": {"a": 4.317, "c": 7.041}, "sites": [["Cd", "2b", "1/3", "2/3", 0], ["Se", "2b", "1/3", "2/3", 0.3759]], "relaxed_in": "r²SCAN+D3", "starting_structure": "a measured one from the Crystallography Open Database"}, "notes_on_the_results": {"notes": ["Optical vibrations at Γ in cm⁻¹, each with the element that has the largest share of its kinetic energy: 32 (×2, 65% Cd), 123 (85% Cd), 165 (59% Se), 170 (×2, 59% Se), 174 (×2, 65% Se), 189 (85% Se). In a polar crystal these are the transverse frequencies.", "Each element's frequency in cm⁻¹, if one of its atoms moved in every primitive cell, all in step, with the other atoms held, as a root mean square over sites and directions: Cd 112 and Se 143. The root mean square of all the frequencies at Γ, with the three acoustic ones as zero, is 128 cm⁻¹."]}, "run_times": {"this_calculation": ["Our DFT code, r²SCAN+D3 DFPT Γ-point phonons with their ground state (4 atoms, 245 k-points): 2.6 min on 4 vCPUs (Intel Xeon).", "Our DFT code, r²SCAN+D3 DFPT Γ-point phonons with their ground state (4 atoms, 1,008 k-points): 1.8 min on 16 vCPUs (Intel Xeon).", "Together these used 40 vCPU-minutes."]}}